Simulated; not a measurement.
{"formula": "CuGa2O4", "space_group": "Imma", "property": "lattice thermal conductivity", "of": {"temperature_K": 300}, "method": {"name": "the phonons' Boltzmann equation with three-phonon, four-phonon and isotope scattering but none by spins, and wave-like tunnelling between branches, on forces from r²SCAN", "program": "The DFT code, phono3py 4.13 and FourPhonon 1.3, with our own scripts for the force constants", "known_error": "In our test of r²SCAN near 300 K on 44 crystals that are bonded in three dimensions, it lay typically 13% above single crystals' measured values and 50% above polycrystals', and one in ten was off by a factor of 2. None of those was a metal or a magnet, or held hydrogen."}, "notes": ["The crystal is taken as perfectly ordered, and any mixing of its elements on one kind of site, as in a solid solution, would usually lower the conductivity, and greatly if their masses differ widely.", "The conductivity is a mean over directions, for the perfect lattice as it is at 0 K, whether or not that survives to this temperature.", "The force constants were fitted to the forces in 50 randomly displaced supercells, with Born charges found by perturbation theory with PBEsol+U, on the crystal as relaxed in that, with a U of 7 eV on Cu.", "The strongest bonds set the cubic forces' share, which says little of a loosely held atom.", "The carriers' medians are weighted by the heat that each mode carries, and that of the free path needn't be the product of the other two. These medians follow whichever modes still carry the heat, so more scattering can raise them.", "Branches are counted from the lowest at each wavevector.", "The phonons' mesh has 630 wavevectors, and a listed mode's share of the heat is that of all its equivalent wavevectors together. The modes nearest Γ also stand for the longer waves that the mesh misses, so their shares, and those of the lowest frequencies, depend on the mesh.", "Tunnelling between branches is in the conductivity, and is left out of the shares of the heat and of the medians.", "The grains' walls are taken to scatter every phonon. The values by axis within one grain have the bulk crystal's tunnelling.", "An element's sites are numbered in the order in which the structure lists them.", "The heat capacity and the diffusivity too are the vibrations' alone.", "Wavevectors q are in the reciprocal axes of the conventional cell.", "The remaining notes are on the crystal's structure and ground state.", "r²SCAN can choose the wrong magnetic order, or give one to a crystal that really has none."], "caution": "The crystal's structure or ground state is in some doubt; see the notes after the results.", "values": {"conductivity_W_per_m_K": 23, "conductivity_by_axis_W_per_m_K": {"a": 26, "b": 26, "c": 17}, "isotopically_pure_conductivity_W_per_m_K": 23, "conductivity_in_100_nm_grains_W_per_m_K": 10, "conductivity_by_axis_within_one_100_nm_grain_W_per_m_K": {"a": 11, "b": 13, "c": 7.0}, "frequency_below_which_heat_is_carried_in_100_nm_grains_cm-1": {"50%": 105, "90%": 263}, "percent_of_heat_by_the_lowest_three_branches_in_100_nm_grains": 63, "lattice_thermal_diffusivity_mm2_per_s": 7.5, "isochoric_heat_capacity_MJ_per_m3_K": 3.08, "heat_carriers": {"median_free_path_nm": 150, "median_speed_km_per_s": 3.8, "median_lifetime_ps": 34, "percent_of_heat_capacity_that_carries_half_the_heat": 0.51}, "frequency_below_which_heat_is_carried_cm-1": {"50%": 72, "90%": 187}, "percent_of_heat_by_frequency_cm-1": {"0 to 50": 29, "50 to 100": 42, "100 to 150": 16, "150 to 200": 5, "200 to 250": 4, "250 to 300": 2, "over 300": 3}, "percent_of_heat_by_branch": {"1": 21, "2": 37, "3": 24, "4": 3, "5": 2, "6": 1, "7 to 42": 12}, "modes_that_carry_the_most_heat": [{"branch": 3, "at": "q = (1/9, 0, 0)", "equivalent_wavevectors": 2, "frequency_cm-1": 49, "speed_km_per_s": 7.3, "lifetime_ps": 150, "percent_of_heat": 4.9}, {"branch": 2, "at": "q = (1/9, 1/7, 0)", "equivalent_wavevectors": 4, "frequency_cm-1": 46, "speed_km_per_s": 4.5, "lifetime_ps": 160, "percent_of_heat": 4.2}, {"branch": 3, "at": "q = (0, 1/7, 0)", "equivalent_wavevectors": 2, "frequency_cm-1": 63, "speed_km_per_s": 7.4, "lifetime_ps": 80, "percent_of_heat": 3.8}, {"branch": 2, "at": "q = (1/9, 1/7, 1/5)", "equivalent_wavevectors": 8, "frequency_cm-1": 55, "speed_km_per_s": 4.2, "lifetime_ps": 90, "percent_of_heat": 3.6}, {"branch": 2, "at": "q = (1/9, 0, 0)", "equivalent_wavevectors": 2, "frequency_cm-1": 25, "speed_km_per_s": 3.8, "lifetime_ps": 280, "percent_of_heat": 2.5}, {"branch": 3, "at": "q = (1/9, 1/7, 1/5)", "equivalent_wavevectors": 8, "frequency_cm-1": 90, "speed_km_per_s": 6.6, "lifetime_ps": 24, "percent_of_heat": 2.4}, {"branch": 1, "at": "q = (0, 0, 1/5)", "equivalent_wavevectors": 2, "frequency_cm-1": 28, "speed_km_per_s": 3.6, "lifetime_ps": 230, "percent_of_heat": 2.4}, {"branch": 3, "at": "q = (1/9, 0, 1/5)", "equivalent_wavevectors": 4, "frequency_cm-1": 70, "speed_km_per_s": 6.9, "lifetime_ps": 40, "percent_of_heat": 2.3}], "heat_capacity_weighted_anharmonic_linewidth_percent_of_frequency": 1.3, "cubic_forces_at_classical_thermal_displacements_percent_of_harmonic": 17, "four_phonon_percent_of_heat_carrying_phonons_scattering": 4, "tunnelling_percent_of_conductivity": 2}, "structure": {"cell": {"a": 5.672, "b": 5.782, "c": 8.718}, "sites": [["Cu", "4c", 0.25, 0.25, 0.25], ["Ga", "4a", 0, 0, 0], ["Ga", "4e", 0, 0.25, 0.6403], ["O", "8h", 0, 0.0148, 0.2329], ["O", "8i", 0.2354, 0.25, 0.9866]], "relaxed_in": "r²SCAN", "starting_structure": "a calculated one from the Materials Project"}, "ground_state": {"method": "r²SCAN", "program": "dft", "energy_above_hull_meV_per_atom": 35, "magnetic_order": "antiferromagnetic"}, "notes_on_the_results": {"notes": ["The forces are those of the antiferromagnetic state that was calculated, at 0 K. Its spins then have less symmetry than the crystal, so the fit averages the force constants over their domains, and misses the harmonic forces by 1.2%. Heat that the spins carry is left out, and so is their scattering of phonons. That scattering would lower the lattice's part, above all where the spins are disordered. In our test at 300 K, MnF₂, MnO and MnTe, and NiO and Fe₂O₃ with a U, came out at 0.7 to 1.4 times their measured conductivities, but Cr₂O₃ at 3.4 times.", "The conductivity would be 4% higher without four-phonon scattering, and unchanged in the relaxation-time approximation.", "Our own correction for the longest sound waves, which phono3py's mesh samples poorly, gives 16% of the conductivity.", "Tunnelling isn't calculated again for the mean values without four-phonon scattering, with one isotope of each element and in grains, but is held at 0.47 W/(m K).", "By the fitted force constants, the lowest optical mode at Γ is 114 cm⁻¹, with 77% of its kinetic energy on Cu and 18% on Ga (15% on Ga1); and the lowest mode of the waves that double the cell, at q = (1/2, 0, 1/2), is 94 cm⁻¹, moving the atoms mostly along b, with 60% of its kinetic energy on Ga (44% on Ga1 and 17% on Ga2), 24% on O (14% on O2) and 16% on Cu.", "A separate calculation of its harmonic spectrum, by frozen waves, found no imaginary mode at its own wavevectors.", "The remaining notes are on the crystal's structure and ground state.", "Learned potentials relaxed some other structures of this formula and put them higher, and DFT didn't calculate them, so one may still be lower.", "Without a U, the gap in r²SCAN of a compound with moments on an open d shell can be several times too narrow."]}, "run_times": {"this_property": ["Drawing of randomly displaced supercells: 2 s on 4 vCPUs (AMD EPYC).", "r²SCAN single point, 54 runs (spin-polarised): from 32 s (112 atoms, 4 k-points) to 2.7 min (140 atoms, 12 k-points) on 16 vCPUs, summing to 72 min.", "PBEsol+U single point, 2 runs (28 atoms, 32 k-points, spin-polarised): 22 to 27 s each on 4 vCPUs (AMD EPYC).", "PBEsol+U single point (28 atoms, 150 k-points, spin-polarised): 41 s on 16 vCPUs (AMD EPYC).", "PBEsol+U search for the lowest filling of the orbitals (28 atoms, 8 k-points, spin-polarised, light settings): 46 s on 4 vCPUs (AMD EPYC).", "PBEsol+U relaxation (28 atoms, 32 k-points, spin-polarised, 6 steps): 21 s on 16 vCPUs (AMD EPYC).", "PBEsol+U single point with band energies, 2 runs (28 atoms, 150 k-points, spin-polarised): 32 s (bands at 5 k-points) and 61 s (bands at 77 k-points) on 16 vCPUs (AMD EPYC).", "PBEsol+U DFPT permittivity and Born charges with their ground state (28 atoms, 60 k-points, 320-point k-mesh for the field's response in a reduced basis, spin-polarised): 17 min on 32 vCPUs (Intel Xeon).", "phono3py and FourPhonon, phonon Boltzmann transport with three-phonon scattering and randomly sampled four-phonon processes, after a fit of force constants to given forces (14 atoms, 630 three-phonon q-points): 7.1 min on 16 vCPUs (AMD EPYC).", "Together these used 31 vCPU-hours."]}}